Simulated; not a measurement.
{"formula": "TaMnRuGa", "space_group": "F-43m", "property": "orbital make-up of the electronic states", "method": {"name": "r²SCAN, with Löwdin's projections of the states", "program": "our DFT code", "known_error": "In our tests on 61 crystals, our DFT code and VASP agreed within 0.05 eV on a centre and 1 point on a share nine times in ten, but another choice of orbitals often changes a share by 10 to 60% of itself, and typically moves a centre by 0.1 eV, or by 0.3 for an early metal's d and 0.7 for a metal's p."}, "notes": ["Our DFT code projects the states on free atoms' orbitals, made orthogonal by Löwdin's method, and our own script averages over energy, so counts and shares are approximate.", "A shell's centre is the mean energy of the middle 80% of its filled states, over all its element's atoms, and its marks are the means around their 10% and 90% points. Its count includes its share of the bonds, so a formally empty shell has one too.", "Energies are from the Fermi level, and states are counted down to −12 eV, or −17 for Ta 5d, Ga 4s and Ga 4p. A shell may have gaps between its marks, so its centre is a mean and needn't be a level. Weight in a distant band can pull a mark far out, and the centre too.", "Densities of states are of both spins, and are converged to about 5%, except beside narrow peaks and in dips. Those at the Fermi level are averaged over about 0.1 eV, so beside a steep edge they take in its tail.", "The rest of the states lies in shells that aren't named, such as most elements' outer s, or in no orbital, as between the atoms. Most metals' empty p shells aren't projected on, so their neighbours' counts and shares take in part of that weight.", "These states are calculated without spin–orbit coupling, which would split Ta 5d.", "The remaining notes are on the crystal's structure and ground state.", "r²SCAN can give a metal moments that are too large, or that the real one lacks, and can choose the wrong order."], "caution": "The crystal's structure or ground state is in some doubt; see the notes after the results.", "values": {"filled_shells": {"Ta 5d": {"electrons_per_atom": 4.0, "centre_eV": -2.93, "lower_mark_eV": -5.7, "upper_mark_eV": -0.8}, "Mn 3d": {"electrons_per_atom": 5.7, "centre_eV": -2.67, "lower_mark_eV": -4.4, "upper_mark_eV": -0.6}, "Ru 4d": {"electrons_per_atom": 7.4, "centre_eV": -2.98, "lower_mark_eV": -5.0, "upper_mark_eV": -1.3}, "Ga 4s": {"electrons_per_atom": 1.1, "centre_eV": -7.82, "lower_mark_eV": -9.2, "upper_mark_eV": -3.4}, "Ga 4p": {"electrons_per_atom": 2.6, "centre_eV": -3.76, "lower_mark_eV": -6.0, "upper_mark_eV": -1.1}}, "states_at_the_fermi_level_per_eV_per_atom": 0.49, "mean_states_per_eV_per_atom_in_ranges_from_the_fermi_level": {"−1.5 to 0 eV": 0.61, "−0.3 to 0 eV": 0.59, "0 to 0.3 eV": 0.61, "0 to 1.5 eV": 0.56}, "shares_at_the_fermi_level_percent": {"Mn 3d": 40, "Ru 4d": 24, "Ta 5d": 19, "Ga 4p": 8, "Ga 4s": 1, "the rest": 9}, "states_at_the_fermi_level_per_eV_per_atom_of_its_element": {"Ta 5d": 0.37, "Mn 3d": 0.79, "Ru 4d": 0.47, "Ga 4s": 0.017, "Ga 4p": 0.15}}, "structure": {"cell": {"a": 6.16}, "sites": [["Ta", "4a", 0, 0, 0], ["Mn", "4c", 0.25, 0.25, 0.25], ["Ru", "4d", 0.75, 0.75, 0.75], ["Ga", "4b", 0.5, 0.5, 0.5]], "relaxed_in": "r²SCAN", "starting_structure": "a calculated one from the Open Quantum Materials Database"}, "ground_state": {"method": "r²SCAN", "program": "our DFT code", "energy_above_hull_meV_per_atom": 110, "magnetic_order": "antiferromagnetic"}, "notes_on_the_results": {"notes": ["Within 1.5 eV of the Fermi level the density of states, per eV and atom and averaged over about 0.1 eV, is highest (1.02) at +0.65 eV. It stays above half of that from +0.48 to +0.83 eV. Within 1.5 eV of the Fermi level it is lowest (0.15) at −0.85 eV.", "The remaining notes are on the crystal's structure and ground state.", "In its magnetic order, a distortion strains the crystal by up to 2.0%, which is averaged out in the structure that is given."]}, "run_times": {"this_property": ["Our DFT code, r²SCAN single point with density of states (8 atoms, 384 k-points, 2,475-point k-mesh for the density of states, spin-polarised): 2.1 min on 16 vCPUs (Intel Xeon)."]}}